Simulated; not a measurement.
{"title": "A matched pair for the selective deposition of Mo: Mo(NtBu)₂(NMe₂)₂, with no inhibitor, on Pt(111) and on SiO₂", "precursor": "Mo(NtBu)₂(NMe₂)₂ [bis(tert-butylimido)bis(dimethylamido)molybdenum]", "co-reactant": "H₂ [hydrogen]", "series": ["Selective deposition: Mo(NtBu)₂(NMe₂)₂ [bis(tert-butylimido)bis(dimethylamido)molybdenum], with no inhibitor, on two surfaces. The first is each member in turn, and the second is amorphous SiO₂ with 4.1 OH per nm²", "Selective deposition: each precursor, with no inhibitor, on two surfaces. The first is bare Pt(111), and the second is amorphous SiO₂ with 4.1 OH per nm²"], "method": "Plane-wave PAW DFT, on periodic slabs. Learned potentials quenched any glass and proposed the poses and paths, and r²SCAN+rVV10 refined the lowest, so it gives the structures, bond lengths and charges. The other functionals' energies are single points on those structures, with hybrids only where the slab has a gap. A lower pose or path may exist, and only a few sorts of first reaction were searched.", "known_errors": "Such calculations failed our test of whether they predict a measured selectivity. A kinetic rule, which we fixed beforehand, turned their energies into a call of growth on one surface, on the other, or with no selectivity. It was right for 22 of 50 published cases (44%), where always saying “no selectivity” is right for 25. Of the 25 selective cases it got 6 and had 3 backwards, and it called 9 of the other 25 selective. Where all the functionals agreed it was right for 19 of 38. On 24 further cases it got 11, as does that same guess. This tests the slabs, the energies and that rule together, and says nothing of any one energy's accuracy. The simpler comparisons of rates that are given here weren't tested themselves, and neither they nor the methods' agreement should be read as a forecast of whether or where a film grows. Each surface is one small, ideal patch, which is taken to stay as it is. A rate is that of the most reactive site that was found, however scarce, so a face with few such sites can seem as reactive as one with many. Steps, grain boundaries, dirt, later reactions, the precursor's decomposition in the gas and the growth of nuclei are left out, so a ratio of first steps' rates isn't a film's selectivity. This method's transition states missed our check against measurements: r²SCAN+rVV10 put 18 of 19, mostly of small molecules on silicon and metals, lower against the gas than experiments do, and was off by 0.38 eV on average (76% of their mean size, or 3.7 decades in a rate at 250 °C), and rev-vdW-DF2 by 0.30 eV (59%). A second check judged r²SCAN+rVV10's mean errors by pass marks that we fixed beforehand. Its measurements are mostly of small molecules, and its desorptions mostly of weakly bound ones, near 200 K. The 55 free-energy barriers to desorption from metals were 22% off, mostly too high, which passes, but is no better than guessing one value for all (rev-vdW-DF2 was 30% off, mostly too low, and misses). Without Au and Ag r²SCAN+rVV10's error is 32%, which would miss. The 31 on bare oxides and graphite were 18% off, which passes (rev-vdW-DF2 was 29% off, and misses). The 20 prefactors of desorption were 1.5 decades off, mostly too high, which only just passes, but is no better than guessing one value for all. The 16 free-energy barriers to a first reaction on metals were 26% off, mostly too low, which misses (rev-vdW-DF2 was 26% off, mostly too low, and misses). The 14 free-energy barriers to a layer's decomposition on metals were 51% off, mostly too high, which misses, and is no better than guessing one value for all (rev-vdW-DF2 was 50% off, and misses). The worst was four times too high, in a perfect layer that left its fragments no free site, and 3 more layers gave no value. The 10 chances that a precursor reacts at a collision were 4.2 decades off, too high in 8, which misses, and is no better than guessing one value for all (rev-vdW-DF2 was 4.0 decades off, too high in 8, and misses). About half of those references are our estimates from the dose that saturates a face, whereas the calculation is for its best site. The 12 chances that H₂ or CH₄ reacts at a collision with a metal were 1.6 decades off, too high in 12, which passes (rev-vdW-DF2 was 1.0 decades off, too high in 10, and passes). The 43 full layers' densities were 27% off, which misses. On metals the outcome was right for 42 of 43 molecules that react on heating, and 18 of 27 that leave whole, which misses. Another 5 of its slowest cases hadn't ended. No rate was checked for a precursor of Mo, Ru or Hf, on a native oxide, or for any precursor on a layer. The SiO₂ slab isn't in its lowest form. The values here count from the slab as it was prepared, unless they say otherwise.", "definitions": "Energies are electronic ones, in eV, with no zero-point term. A binding energy, a top and a reaction energy count from the surface and the molecule apart, and are negative where they lie lower. A reaction's top is its highest saddle, or what stands in for one, and its products may lie higher still. Its barrier is that top above the whole molecule's bound state, as it's given. No barrier was searched between that state and the gas or a path's start, so the desorption barrier is taken as the binding's size. A reaction's values are those of the site where its path was followed, and its product may lie lower at another. A table of the fastest reaction's rates takes each method's own fastest at each temperature. A star marks what is bound to the surface, and ·H a molecule or ligand that has taken up a hydrogen.", "rates": {"about": "Rates are by transition-state theory, from each named method's energies on r²SCAN+rVV10's structures, with a value for each temperature. The spread is the range of the methods' logarithms. rev-vdW-DF2 and optB88-vdW are close kin, so their agreement shows little. Gases are ideal, with their translation, rigid rotation, symmetry number and spin. Calculated vibrations are r²SCAN+rVV10's harmonic ones, of the whole molecule and of the surface's light atoms that it engages. A small imaginary one counts as real, and any under 50 cm⁻¹ is raised to that. Estimated vibrations come from a rule of ours, which turns a gas's rigid motions into soft vibrations and is fitted to calculated ones, so their prefactors are only typical ones. On 919 calculated states, most of them outside that fit, it misses the free energy's thermal part by 12% on average (about 13-fold in a rate at 280 °C), and by far more with bulky ligands, so it's shifted to match a like calculated state where there is one. Where H₂ meets a precursor's fragment, the estimate for a top or an added product is instead the median of the like calculated ones, which misses those by 7% on average. Every site is taken to cover 0.2 nm², to match the calculated one, to ignore its neighbours and to trap each molecule that strikes it while it's empty. Desorption follows from that by detailed balance. “At once” marks a constant over kT/h, about 10¹³ s⁻¹, where this theory fails and no spread is given. A reaction's rate is how fast an unreacted site is converted for good, if that were its only reaction. A product can fall back until its by-product leaves, or until a further step uses it up, which is assumed to take a second. Only the time that a site spends unreacted is counted, so a rate can exceed that step's. A reaction with no barrier, whose product lies below the bound molecule, is taken straight from the gas, with no wait as that molecule, so its rate is an upper limit. An H atom that splits off an arriving molecule on a metal is assumed not to return. The rate includes the wait for a molecule, so it can't exceed the collisions, and methods that all reach that limit may still differ on the barrier. Tunnelling, other conformers and a weakly bound molecule's free gliding are left out, so the spread isn't the whole error. These are single steps on an ideal face, and not rates of growth.", "celsius": [150, 250, 350], "pressures_Pa": {"precursor": 10, "co-reactant": 100}}, "surfaces": {"Pt(111)": {"is": "bare Pt(111)", "work_function_eV": {"r²SCAN+rVV10": 5.82}}, "SiO₂": {"is": "amorphous SiO₂ with 4.1 OH per nm²", "note": "This is one patch of 1.5 nm² of one glass, whose sites differ from each other and from other patches'. It has strained small rings, and hollows about 5 Å deep.", "slab's_band_edges_from_the_vacuum_eV": {"r²SCAN+rVV10": {"highest_filled": -8.15, "lowest_empty": -1.93}, "HSE06-D3(BJ)": {"highest_filled": -9.09, "lowest_empty": -1.75}}}}, "precursor_on_the_clean_surfaces": {"Pt(111)": {"cell": "1.07 nm², 64 atoms before the gas, 3×3 k-points and 570 eV", "doubts": ["Some of these results are doubtful; see the notes after them."], "whole_molecule": {"held_by": "3 bonds between its Mo and the face's Pt and 3 bonds between its N and the face's Pt", "shortest_distances_Å": {"its Mo to the face's Pt": 2.6, "its N to the face's Pt": 2.09}, "its_most_stretched_bond": "Mo–N, by 14%", "bader_charge_of_the_bound_molecule_e": 0.37, "binding_energy_eV": {"r²SCAN+rVV10": -3.85, "rev-vdW-DF2": -2.96, "optB88-vdW": -3.12, "spread": "0.89 eV (23%)"}, "vibrations": "calculated", "desorption": {"log10_prefactor_per_second_at_250_C": 24.3, "log10_rate_constant_per_second": {"r²SCAN+rVV10": [-20.6, -12.0, -6.1], "rev-vdW-DF2": [-10.0, -3.5, 1.0], "optB88-vdW": [-11.9, -5.0, -0.3], "spread": [10.6, 8.5, 7.1]}}}, "fastest_reaction_by_r²SCAN+rVV10_at_250_C": {"equation": "Mo(NtBu)₂(NMe₂)₂ → C₁₂H₂₉MoN₄* + H*, by C–H scission", "sort": "scission of one of its C–H bonds", "lengths_at_its_top_Å": {"C–H, parting": 1.46}, "bader_charge_of_the_gas's_atoms_at_its_end_e": 0.24, "barrier_eV": {"r²SCAN+rVV10": 0.7, "rev-vdW-DF2": 0.72, "optB88-vdW": 0.84, "spread": "0.14 eV (20%)"}, "top_eV": {"r²SCAN+rVV10": -3.15, "rev-vdW-DF2": -2.24, "optB88-vdW": -2.28, "spread": "0.91 eV (29%)"}, "reaction_energy_eV": {"r²SCAN+rVV10": -4.32, "rev-vdW-DF2": -3.35, "optB88-vdW": -3.41, "spread": "0.97 eV (22%)"}, "vibrations": "calculated and estimated", "log10_prefactor_per_second_at_250_C": 13.0}, "log10_rate_of_the_fastest_reaction_per_site_per_second": {"r²SCAN+rVV10": [4.1, 4.1, 4.1], "rev-vdW-DF2": [4.1, 4.1, 4.1], "optB88-vdW": [4.0, 4.1, 4.1], "spread": [0.1, 0.0, 0.0]}, "other_reactions": [{"equation": "Mo(NtBu)₂(NMe₂)₂ → Mo(NtBu)₂(NMe₂)* + NMe₂*", "doubts": ["Some of these results are doubtful; see the notes after them."], "r²SCAN+rVV10": {"top_eV": -3.45, "reaction_energy_eV": -4.05}, "notes_on_the_results": {"doubts": ["At 250 °C its product mostly falls back.", "Its saddle is very loose, or another motion's.", "Its reaction energy is that of a lower form of the product, to which no way was calculated."]}}], "notes_on_the_results": {"doubts": ["The program warned of the electronic state or energy of the bound molecule (unconfirmed nonmagnetic state)."]}}, "SiO₂": {"cell": "1.45 nm², 101 atoms before the gas, 1×1 k-points and 540 eV", "whole_molecule": {"held_by": "2 hydrogen bonds between its N and the face's H", "shortest_distances_Å": {"its N to the face's H": 1.77}, "bader_charge_of_the_bound_molecule_e": 0.15, "binding_energy_eV": {"r²SCAN+rVV10": -1.36, "rev-vdW-DF2": -1.24, "optB88-vdW": -1.6, "HSE06-D3(BJ)": -1.43, "ωB97M-V": -1.3, "spread": "0.36 eV (26%)"}, "vibrations": "calculated", "desorption": {"log10_prefactor_per_second_at_250_C": 21.2, "log10_rate_constant_per_second": {"r²SCAN+rVV10": [6.0, 8.9, 10.9], "rev-vdW-DF2": [7.5, 10.1, 11.9], "optB88-vdW": [3.1, 6.6, 8.9], "HSE06-D3(BJ)": [5.2, 8.3, 10.3], "ωB97M-V": [6.7, 9.5, 11.4], "spread": [4.4, 3.5, 3.0]}}}, "fastest_reaction_by_r²SCAN+rVV10_at_250_C": {"equation": "O–H* + Mo(NtBu)₂(NMe₂)₂ → O–Mo(NtBu)₂(NMe₂)* + HNMe₂", "doubts": ["Some of these results are doubtful; see the notes after them."], "sort": "exchange of its NMe₂ with the face's O–H", "reaction_energy_with_the_by_product_in_the_gas_eV": {"r²SCAN+rVV10": -1.48, "rev-vdW-DF2": -1.34, "optB88-vdW": -1.65, "HSE06-D3(BJ)": -1.62, "ωB97M-V": -1.53, "spread": "0.31 eV (21%)"}, "desorption_barrier_of_the_by_product_eV": {"r²SCAN+rVV10": 0.76, "rev-vdW-DF2": 0.64, "optB88-vdW": 0.73, "HSE06-D3(BJ)": 0.6, "ωB97M-V": 0.75, "spread": "0.16 eV (21%)"}, "vibrations": "calculated", "notes_on_the_results": {"doubts": ["No barrier was found on the path to its product, so its rate is an upper limit."]}}, "log10_rate_of_the_fastest_reaction_per_site_per_second": {"r²SCAN+rVV10": [4.2, 4.1, 4.1], "rev-vdW-DF2": [4.2, 4.1, 4.1], "optB88-vdW": [4.2, 4.1, 4.1], "HSE06-D3(BJ)": [4.2, 4.1, 4.1], "ωB97M-V": [4.2, 4.1, 4.1], "spread": [0.0, 0.0, 0.0]}, "other_reactions": [{"equation": "O–H* + Mo(NtBu)₂(NMe₂)₂ → O–Mo(NtBu)(NHtBu)(NMe₂)₂*", "doubts": ["Some of these results are doubtful; see the notes after them."], "r²SCAN+rVV10": {"top_eV": -1.3, "reaction_energy_eV": -1.75}, "notes_on_the_results": {"doubts": ["At 250 °C its product mostly falls back.", "Another proposed path, which might be lower, came to nothing in DFT."]}}]}}, "co_reactant_on_the_clean_surface": {"Pt(111)": {"cell": "1.07 nm², 64 atoms before the gas, 3×3 k-points and 570 eV", "doubts": ["Some of these results are doubtful; see the notes after them."], "whole_molecule": {"held_by": "no bond or hydrogen bond, going by distances", "shortest_distances_Å": {"its H to the face's Pt": 2.55}, "bader_charge_of_the_bound_molecule_e": -0.01, "binding_energy_eV": {"r²SCAN+rVV10": -0.08, "rev-vdW-DF2": -0.05, "optB88-vdW": -0.07, "spread": "0.03 eV"}, "vibrations": "calculated", "desorption": {"log10_prefactor_per_second_at_250_C": 11.1, "log10_rate_constant_per_second": {"r²SCAN+rVV10": [11.1, 11.1, 11.1], "rev-vdW-DF2": [11.4, 11.4, 11.3], "optB88-vdW": [11.2, 11.2, 11.2], "spread": [0.3, 0.3, 0.2]}}}, "fastest_reaction_by_r²SCAN+rVV10_at_250_C": {"equation": "H₂ → H* + H* (one of its paths)", "doubts": ["Some of these results are doubtful; see the notes after them."], "sort": "a reaction in which its H–H bond parts", "bader_charge_of_the_gas's_atoms_at_its_end_e": -0.01, "reaction_energy_eV": {"r²SCAN+rVV10": -1.05, "rev-vdW-DF2": -0.78, "optB88-vdW": -0.69, "spread": "0.36 eV (34%)"}, "vibrations": "calculated", "notes_on_the_results": {"doubts": ["No barrier was found on the path to its product. By r²SCAN+rVV10 at 250 °C its H could return within a second, so its rate holds only if that H is carried off."]}}, "log10_rate_of_the_fastest_reaction_per_site_per_second": {"r²SCAN+rVV10": [6.3, 6.2, 6.2], "rev-vdW-DF2": [6.3, 6.2, 6.2], "optB88-vdW": [6.3, 6.2, 6.2], "spread": [0.0, 0.0, 0.0]}, "other_reactions": [{"equation": "H₂ → H* + H* (one of its paths)", "doubts": ["Some of these results are doubtful; see the notes after them."], "r²SCAN+rVV10": {"top_eV": -0.06, "reaction_energy_eV": -1.05}, "notes_on_the_results": {"doubts": ["Its saddle is very loose, or another motion's."]}}], "notes_on_the_results": {"doubts": ["The program warned of the electronic state or energy of the bound molecule (unconfirmed nonmagnetic state)."]}}}, "co_reactant_on_what_the_precursor_leaves_at_250_C": {"SiO₂": {"the_fragment": "It's the product of O–H* + Mo(NtBu)₂(NMe₂)₂ → O–Mo(NtBu)₂(NMe₂)* + HNMe₂. The fragment is taken as given. By r²SCAN+rVV10 at 250 °C and 10 Pa it forms at 10^4.1 s⁻¹ for each site. An atom that is called the face's may be the fragment's.", "cell": "1.45 nm², 138 atoms before the gas, 1×1 k-points and 540 eV", "whole_molecule": {"held_by": "no bond or hydrogen bond, going by distances", "shortest_distances_Å": {"its H to the face's Si": 3.31}, "bader_charge_of_the_bound_molecule_e": 0.0, "binding_energy_eV": {"r²SCAN+rVV10": -0.06, "rev-vdW-DF2": -0.07, "optB88-vdW": -0.1, "HSE06-D3(BJ)": -0.09, "ωB97M-V": -0.08, "spread": "0.04 eV"}, "vibrations": "calculated", "desorption": {"log10_prefactor_per_second_at_250_C": 12.5, "log10_rate_constant_per_second": {"r²SCAN+rVV10": [12.9, 12.8, 12.8], "rev-vdW-DF2": [12.8, 12.7, 12.7], "optB88-vdW": [12.4, 12.4, 12.4], "HSE06-D3(BJ)": [12.5, 12.5, 12.5], "ωB97M-V": [12.6, 12.6, 12.6], "spread": [0.5, 0.4, 0.4]}}}, "fastest_reaction_by_r²SCAN+rVV10_at_250_C": {"equation": "Mo(NtBu)₂(NMe₂)* + H₂ → MoH(NtBu)₂* + HNMe₂", "sort": "transfer of its hydrogen to the fragment's NMe₂", "lengths_at_its_top_Å": {"H–H, parting": 0.97, "H–N, forming": 1.46, "Mo–H, forming": 1.89}, "barrier_eV": {"r²SCAN+rVV10": 1.22, "rev-vdW-DF2": 1.27, "optB88-vdW": 1.3, "HSE06-D3(BJ)": 1.25, "ωB97M-V": 1.34, "spread": "0.12 eV (10%)"}, "top_eV": {"r²SCAN+rVV10": 1.17, "rev-vdW-DF2": 1.2, "optB88-vdW": 1.2, "HSE06-D3(BJ)": 1.16, "ωB97M-V": 1.26, "spread": "0.10 eV (9%)"}, "reaction_energy_with_the_by_product_in_the_gas_eV": {"r²SCAN+rVV10": 0.88, "rev-vdW-DF2": 0.88, "optB88-vdW": 0.93, "HSE06-D3(BJ)": 0.7, "ωB97M-V": 0.62, "spread": "0.31 eV (35%)"}, "desorption_barrier_of_the_by_product_eV": {"r²SCAN+rVV10": 1.06, "rev-vdW-DF2": 0.93, "optB88-vdW": 1.07, "HSE06-D3(BJ)": 0.96, "ωB97M-V": 1.06, "spread": "0.14 eV (13%)"}, "vibrations": "calculated", "log10_prefactor_per_second_at_250_C": 10.2}, "log10_rate_of_the_fastest_reaction_per_site_per_second": {"r²SCAN+rVV10": [-10.7, -8.0, -6.1], "rev-vdW-DF2": [-11.1, -8.3, -6.4], "optB88-vdW": [-11.1, -8.3, -6.4], "HSE06-D3(BJ)": [-10.7, -7.9, -6.0], "ωB97M-V": [-11.9, -8.9, -6.9], "spread": [1.2, 1.0, 0.9]}, "other_reactions": [{"equation": "Mo(NtBu)₂(NMe₂)* + H₂ → MoH(NtBu)(NHtBu)(NMe₂)*", "doubts": ["Some of these results are doubtful; see the notes after them."], "r²SCAN+rVV10": {"top_eV": 1.37, "reaction_energy_eV": 0.03}, "notes_on_the_results": {"doubts": ["At 250 °C its product mostly falls back.", "Its reaction energy is that of a lower form of the product, to which no way was calculated."]}}]}}, "comparison": {"about": "These are calculated steps on ideal slabs, and no forecast of whether or where a film grows, even where the methods agree. A rule that we built on such steps called 22 of 50 published cases of selective deposition rightly (44%), where always saying “no selectivity” gets 25. What follows comes from the same states as the rates above. The precursor's uptake is how often an empty site gains it for at least a second. Where the bound molecule stays that long, every collision is assumed to count, less any that a calculated saddle before that state turns back. Otherwise it's the collisions times the chance of its likeliest reaction that leaves its central atom there. It has a range where a product can fall back or carry that atom off, or where the whole molecule, if it ignored its neighbours, would fill most sites but leaves within a second, as the further step that uses that state up takes a second or no time. Where r²SCAN+rVV10 has a by-product leave within that second, its calculated exit is the further step, and gives no range.", "log10_of_the_precursor's_uptake_on_Pt(111)_over_that_on_SiO₂": {"r²SCAN+rVV10": [0.0, 0.0, 0.0], "rev-vdW-DF2": [0.0, 0.0, 0.0], "optB88-vdW": [0.0, 0.0, 0.0], "spread": [0.0, 0.0, 0.0]}, "at_250_C": "By r²SCAN+rVV10, on Pt(111) the precursor binds by 3.8 eV and stays, and is assumed to be taken up at every collision, which is an upper limit, as any barrier on its way in is left out. On SiO₂ the precursor is taken up by reacting (O–H* + Mo(NtBu)₂(NMe₂)₂ → O–Mo(NtBu)₂(NMe₂)* + HNMe₂), at about 10^4 s⁻¹. On SiO₂ DFT didn't search for a barrier on the way to that path's start, so the rate may be too high. Its calculated uptake is within tenfold on the two by all 3 methods. It's over 1 s⁻¹ on both by all 3 methods."}, "run_times": {"about": "Measured hours of all the calculations that this pair draws on, most of which other records share. A card is a GPU.", "programs": ["dft", "dft", "PET-MAD-S 1.6.0", "dft-python", "simple-dftd3 1.7"], "r²SCAN+rVV10": {"core_hours": 1171.92}, "rev-vdW-DF2": {"core_hours": 72.2}, "optB88-vdW": {"core_hours": 62.83}, "HSE06-D3(BJ)": {"core_hours": 2.9, "card_hours": 0.08}, "ωB97M-V": {"core_hours": 14.73, "card_hours": 0.17}, "searches, and other runs": {"core_hours": 266.06, "card_hours": 0.12}}}